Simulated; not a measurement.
{"formula": "Pt2HfO6", "space_group": "P-31m", "property": "electric field gradients and quadrupole couplings", "method": {"name": "r²SCAN", "program": "dft", "known_error": "In our tests on 74 crystals, 83 quadrupole couplings of various elements lay typically 10% from the measured ones, and within 25% four times in five, though small ones can be far off."}, "notes": ["The gradients are for atoms at rest. Vzz is the tensor's principal value of largest size. A coupling is the size of eQVzz/h, for the isotope's tabulated quadrupole moment Q (Stone, IAEA, INDC(NDS)-0833, 2021).", "Spin–orbit coupling is left out, which can move the gradients at and beside Pt and Hf. In our tests it moved some heavy elements' by next to nothing, and Bi's in Bi₂Se₃ by over half.", "The remaining notes are on the crystal's structure and ground state.", "In our tests on compounds of Rh, Ir, Pd, Pt or Au with oxygen or a halogen, the gap in r²SCAN was typically 30 to 50% narrower than HSE06's, which may itself be too wide.", "With spin–orbit coupling a gap in r²SCAN is usually too narrow, so it needn't be nearer the real one than the gap without."], "structure": {"cell": {"a": 5.187, "c": 4.394}, "sites": [["Pt", "2c", "1/3", "2/3", 0], ["Hf", "1b", 0, 0, 0.5], ["O", "6k", 0.3394, 0, 0.2384]], "relaxed_in": "r²SCAN", "starting_structure": "a calculated one from the Alexandria database"}, "values": {"sites": {"Pt": {"Vzz_1e21_V_per_m2": null}, "Hf": {"Vzz_1e21_V_per_m2": -0.83, "asymmetry": 0.0, "isotope": "177Hf", "quadrupole_coupling_size_MHz": 67.5, "highest_NQR_line_MHz": 14.5}, "O": {"Vzz_1e21_V_per_m2": -14.0, "asymmetry": 0.26, "Vzz_axis": "at 87° to its shortest bond (to Pt)", "isotope": "17O", "quadrupole_coupling_size_MHz": 8.67, "highest_NQR_line_MHz": 2.57}}}, "ground_state": {"method": "r²SCAN", "program": "dft", "energy_above_hull_meV_per_atom": 69, "magnetic_order": "none"}, "notes_on_the_results": {"notes": ["In 10²¹ V/m², Vzz comes out as +1.55 (asymmetry 0.00) at Pt. That isn't given as a value, since it's what is left of large parts that cancel, on which our codes have disagreed.", "By Löwdin's projections, O's p orbital along the axis of Vzz holds 1.85 electrons, and the two across it 1.54 each on average. These counts move charge from anions to cations, so they compare only between sites with like neighbours, and to about 0.03 electron. In our tests such counts followed large changes of a gradient, but not always those of about 10%."]}, "run_times": {"this_property": ["r²SCAN single point with electric field gradients (9 atoms, 441 k-points): 9 s on 4 vCPUs (AMD EPYC).", "r²SCAN single point (9 atoms, 441 k-points): 12 s on 4 vCPUs (AMD EPYC).", "Together these used 84 vCPU-seconds."]}}